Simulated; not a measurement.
{"formula": "ScCo2Sn2", "space_group": "Pmmn", "property": "Bader charges", "method": {"name": "r²SCAN, with Bader's analysis of the density", "program": "our DFT code", "known_error": "In our tests on over 100 crystals, our DFT code's and VASP's mean charges of an element differed by 0.01 e in the median, and by about 0.3 e at most, in perchlorates, where our DFT code's match a calculation with all the electrons."}, "notes": ["Sites are numbered by element in the order of the structure's list, and are given only where an element's atoms differ by 0.05 e or more.", "A Bader charge is not an oxidation state: in a salt it's usually smaller, and in an alloy it also counts how the atoms share the space.", "Our own script averages the atoms' charges, and gives any maximum of the density on a bond between two like atoms of a non-metal or metalloid to those atoms.", "Electrons between the atoms, as in an electride, count as an atom's unless the density has a maximum there.", "The values leave out spin–orbit coupling.", "The remaining notes are on the crystal's structure and ground state.", "r²SCAN puts the magnetic metals Cr, Fe and Co too low in energy beside many of their compounds, so one that has been made can seem unstable, most of all where that element is among its competing phases. r²SCAN puts grey tin, the reference for Sn, about 0.1 eV per atom too far below white tin, the metal (against the real difference in Mehl et al., arXiv:2010.07168). So a metal's formation energy can be about 0.1 eV too high for each Sn atom, as our fit to measured intermetallics also finds, with a wide scatter. That changes its energy above the hull only where elemental Sn is a competing phase.", "r²SCAN can give a metal moments that are too large, or that the real one lacks, and can choose the wrong order."], "caution": "The crystal's structure or ground state is in some doubt; see the notes after the results.", "values": {"mean_charges_e": {"Sc": 1.48, "Co": -0.67, "Sn": -0.07}, "charges_of_unlike_sites_e": {"Sn1": 0.13, "Sn2": -0.27}, "mean_basin_volumes_Å3": {"Sc": 11.0, "Co": 16.0, "Sn": 22.5}}, "structure": {"origin_choice": 2, "cell": {"a": 4.28, "b": 4.398, "c": 9.355}, "sites": [["Sc", "2a", 0.25, 0.25, 0.1724], ["Co", "2b", 0.25, 0.75, 0.0039], ["Co", "2b", 0.25, 0.75, 0.3359], ["Sn", "2a", 0.25, 0.25, 0.4941], ["Sn", "2a", 0.25, 0.25, 0.8333]], "relaxed_in": "r²SCAN", "starting_structure": "a calculated one from the Alexandria database"}, "ground_state": {"method": "r²SCAN", "program": "our DFT code", "energy_above_hull_meV_per_atom": 65, "magnetic_order": "antiferromagnetic"}, "notes_on_the_results": {"notes": ["The remaining notes are on the crystal's structure and ground state.", "In its magnetic order, a distortion strains the crystal by up to 0.4%, which is averaged out in the structure that is given."]}, "run_times": {"this_property": ["Our DFT code, r²SCAN single point with Bader charges (20 atoms, 256 k-points, spin-polarised): 3.1 min on 16 vCPUs (AMD EPYC)."]}}